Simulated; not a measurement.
{"formula": "Rb3SrCd2F9", "space_group": "P-3m1", "property": "refractive index and optical absorption", "method": {"name": "r²SCAN by independent particles, moved to HSE06's gap, without excitons, local fields, phonons or spin–orbit coupling", "program": "dft", "known_error": "In our tests on 54 crystals with direct gaps over 1.2 eV, it missed the refractive index measured below the gap by 3% on average, while Abbe numbers were about a quarter too high, and absorption near the edge was often only half the measured."}, "notes": ["The onsets rest on HSE06's gap, which is too narrow in such halides, and leave out excitons, which lower a real edge and so take back part of that error. In our tests on five, that gap lay from 1.5 eV under the measured edge of absorption to 0.3 above it.", "The remaining notes are on the crystal's structure and ground state.", "The gap of a halide in r²SCAN is typically 25 to 35% too narrow, by our tests."], "structure": {"cell": {"a": 6.355, "c": 7.909}, "sites": [["Rb", "1a", 0, 0, 0], ["Rb", "2d", "1/3", "2/3", 0.3098], ["Sr", "1b", 0, 0, 0.5], ["Cd", "2d", "1/3", "2/3", 0.8397], ["F", "3e", 0.5, 0, 0], ["F", "6i", 0.1698, 0.8302, 0.6806]], "relaxed_in": "r²SCAN", "starting_structure": "a calculated one from the Alexandria database"}, "values": {"refractive_index_at_long_wavelengths": 1.47, "electronic_permittivity": 2.15, "refractive_index_at_589_nm": 1.47, "birefringence_at_long_wavelengths": 0.001, "birefringence_at_589_nm": 0.001, "abbe_number": 82, "onset_of_direct_absorption_at_1_per_μm_eV": 6.96, "onset_above_band_gap_eV": 0.79, "onset_of_direct_absorption_at_10_per_μm_eV": 7.72, "direct_absorption_at_589_nm_per_μm": 0, "efficiency_of_an_ideal_solar_cell_0.5_μm_thick_by_direct_absorption_percent": 0.0}, "ground_state": {"method": "r²SCAN", "program": "dft", "energy_above_hull_meV_per_atom": 30, "magnetic_order": "none"}, "notes_on_the_results": {"notes": ["Every transition is moved up by 1.28 eV, which makes the least direct gap 6.17 eV, as in HSE06. That is also its band gap.", "The transition across r²SCAN's least direct gap, at Γ, is weak: its Kane energy 2|p|²/m is 0.07 eV, as a mean over polarisations (0.10 across c and 0.00 along c). That is summed over the 2 transitions within about 0.03 eV of the lowest. The first transition at that point whose mean Kane energy is 1 eV or more lies 1.31 eV higher.", "Direct absorption that is under 1 per μm, but can still matter in a thick piece, begins at the least direct gap of 6.17 eV.", "Some polarisation reaches 1 per μm at 6.88 eV, and at 7.30 eV all of them do, a spread of 0.43 eV. By axis, it is first reached at 6.88 eV across c and 7.30 eV along c.", "Up to 13 eV, the mean ε₂, smoothed by 0.1 eV, has peaks of 1.0 at 9.7 eV and 2.0 at 12.1 eV."]}, "run_times": {"this_property": ["HSE06 single point with band energies (15 atoms, 18 k-points, bands at 2 k-points): 23 s on 16 vCPUs (Intel Xeon).", "r²SCAN single point with independent-particle optics (15 atoms, 72 k-points, 130 bands, k·p interpolation between the k-points): 75 s on 4 vCPUs (Intel Xeon).", "r²SCAN single point with independent-particle optics (15 atoms, 72 k-points, 1 k-point for the optics, 38 empty bands): 17 s on 4 vCPUs (Intel Xeon).", "Together these used 12 vCPU-minutes."]}}